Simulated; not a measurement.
{"formula": "Pd2Ag4Au3", "space_group": "C2/m", "property": "relaxed structure and formation energy", "method": {"name": "r²SCAN", "program": "dft", "known_error": "On alloys and other crystals with few anions or none in our tests, it missed measured formation enthalpies by 0.05 eV per atom and volumes by 1.5% on average. Its competing phases and elements may have used any of our builds. Put on one zero, their energies agreed within 0.13 meV per atom in nine of ten, but about one magnetic run in fifty ended in another state."}, "notes": ["A learned potential took the relaxation's first steps, and DFT finished it. No distortion of lower symmetry was looked for, except any that an order of spins or orbitals brings, so the crystal may be unstable against one.", "The values with spin–orbit coupling rest on a further run, with no atom moved. All the others leave it out.", "The hull is built from a list of measured and predicted phases of these elements, in the same method. Most of those were relaxed by a learned potential and then loosely by DFT, which in a few left the potential's cell as it was.", "In our tests the cohesive energies of 22 transition metals missed by 0.4 eV per atom on average, and a compound carries its elements' errors in proportion.", "The states at the Fermi level are averaged over about 0.1 eV.", "A label such as Ag1 counts that element's sites, in the structure's order.", "The formation energy is relative to fcc Pd (ferromagnetic in r²SCAN, unlike the real metal; the moments lower that metal by about 10 meV per Pd atom), fcc Ag and fcc Au."], "structure": {"cell": {"a": 12.274, "b": 4.11, "c": 6.324, "beta": 109.03}, "sites": [["Pd", "4i", 0.3329, 0, 0.0002], ["Ag", "4i", 0.2226, 0, 0.3294], ["Ag", "4i", 0.4449, 0, 0.6692], ["Au", "2a", 0, 0, 0], ["Au", "4i", 0.1135, 0, 0.672]], "relaxed_in": "r²SCAN", "before_relaxation": {"source": "a calculated one from the Alexandria database", "space_group": "C2/m", "cell": {"a": 12.33, "b": 4.139, "c": 6.434, "beta": 108.63}, "sites": [["Pd", "4i", 0.3329, 0, 0.0008], ["Ag", "4i", 0.2224, 0, 0.3291], ["Ag", "4i", 0.4449, 0, 0.669], ["Au", "2a", 0, 0, 0], ["Au", "4i", 0.1136, 0, 0.6722]]}}, "values": {"formation_energy_eV_per_atom": -0.11, "energy_above_hull_meV_per_atom": 4, "cohesive_energy_eV_per_atom": 3.44, "band_gap_eV": 0.0, "states_at_fermi_level_per_eV_per_atom": 0.27, "unenhanced_sommerfeld_coefficient_mJ_per_K2_per_mol_of_atoms": 0.63, "density_g_per_cm3": 13.6, "volume_Å3_per_atom": 16.76, "magnetic_order": "none", "formation_energy_with_spin_orbit_eV_per_atom": -0.11, "band_gap_with_spin_orbit_eV": 0.0, "states_at_fermi_level_with_spin_orbit_per_eV_per_atom": 0.28, "dimensions_of_bonding": 3, "is_polar": false, "nearest_neighbours_Å": {"Pd–Au": 2.81, "Pd–Ag": 2.83, "Ag–Au": 2.85}, "neighbours": {"Pd": "5 Au (1 at 2.81, 2 at 2.84 and 2 at 2.90 Å), 5 Ag at 2.83 to 2.86 Å and 2 Pd at 2.89 Å [cuboctahedron]", "Ag1": "3 Pd (1 at 2.83 and 2 at 2.85 Å), 4 Au (1 at 2.85, 2 at 2.88 and 1 at 2.90 Å) and 5 Ag (1 at 2.87, 2 at 2.90 and 2 at 2.91 Å) [cuboctahedron]", "Ag2": "2 Pd at 2.84 and 2.86 Å, 6 Au (2 at 2.85, 2 at 2.90 and 2 at 2.91 Å) and 4 Ag (1 at 2.87, 1 at 2.88 and 2 at 2.91 Å) [cuboctahedron]", "Au1": "6 Ag at 2.85 Å, 2 Au at 2.85 Å and 4 Pd at 2.90 Å [cuboctahedron]", "Au2": "3 Pd (1 at 2.81 and 2 at 2.84 Å), 2 Au at 2.85 and 2.92 Å and 7 Ag (2 at 2.88, 3 at 2.90 and 2 at 2.91 Å) [cuboctahedron]"}, "lowest_mixture_of_other_formulas": [{"formula": "PdAg2Au", "space_group": "P4/mmm", "share_of_atoms": 0.611, "formation_energy_eV_per_atom": -0.116, "structure_is_from": "Alexandria"}, {"formula": "PdAgAu2", "space_group": "P4/mmm", "share_of_atoms": 0.222, "formation_energy_eV_per_atom": -0.122, "structure_is_from": "Alexandria"}, {"formula": "PdAg6Au5", "space_group": "Immm", "share_of_atoms": 0.167, "formation_energy_eV_per_atom": -0.095, "structure_is_from": "Alexandria"}], "energy_above_that_mixture_meV_per_atom": 4}, "notes_on_the_results": {"notes": ["Another structure of this formula, one from Alexandria in space group C2/m too, lies 5 meV per atom below the crystal, which counts as a tie, and has nearly the same volume.", "No lower state came from starting with parallel spins."]}, "run_times": {"relaxation_and_ground_state": ["The learned potential PET-MAD, first guess at the structure, which DFT may not use (9 atoms): 12 s on 4 vCPUs (AMD EPYC).", "r²SCAN single point, 2 runs (9 atoms): 13 s (225 k-points, light settings) and 15 s (72 k-points, spin-polarised) on 4 vCPUs (AMD EPYC).", "r²SCAN single point, 3 runs (9 atoms): from 7 s (225 k-points, spin-polarised, light settings) to 14 s (640 k-points) on 16 vCPUs (AMD EPYC), summing to 30 s.", "r²SCAN relaxation, 2 runs (9 atoms, 5 steps): 14 s (270 k-points) and 20 s (640 k-points) on 16 vCPUs (AMD EPYC).", "r²SCAN single point with band energies (9 atoms, 336 k-points, bands at 463 k-points): 18 s on 16 vCPUs (AMD EPYC).", "r²SCAN single point with density of states (9 atoms, 135 k-points, 1,080-point k-mesh for the density of states): 10 s on 16 vCPUs (AMD EPYC).", "r²SCAN+SOC single point with density of states (9 atoms, 135 k-points, 1,080-point k-mesh for the density of states): 36 s on 16 vCPUs (AMD EPYC).", "Together these used 37 vCPU-minutes."]}}